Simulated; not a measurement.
{"formula": "YPdZnGe2", "space_group": "I-4m2", "property": "electric field gradients and quadrupole couplings", "method": {"name": "r²SCAN", "program": "our DFT code", "known_error": "In our tests on 74 crystals, 83 quadrupole couplings of various elements lay typically 10% from the measured ones, and within 25% four times in five, though small ones can be far off."}, "notes": ["The gradients are for atoms at rest. Vzz is the tensor's principal value of largest size. A coupling is the size of eQVzz/h, for the isotope's tabulated quadrupole moment Q (Stone, IAEA, INDC(NDS)-0833, 2021).", "The gradient at Pd is what is left of large parts that cancel. In our repeats of gradients over 0.3 × 10²¹ V/m² that passed our other checks, our DFT code's and VASP's sizes differed by over a quarter at 3 of 36 sites of Pd and 12 of 55 of Pt."], "caution": "Some of these results are doubtful; see the notes after them.", "structure": {"cell": {"a": 4.091, "c": 10.735}, "sites": [["Y", "2a", 0, 0, 0], ["Pd", "2c", 0, 0.5, 0.25], ["Zn", "2d", 0, 0.5, 0.75], ["Ge", "4e", 0, 0, 0.387]], "relaxed_in": "r²SCAN", "starting_structure": "a calculated one from the Alexandria database"}, "values": {"sites": {"Y": {"Vzz_1e21_V_per_m2": 1.29, "asymmetry": 0.0}, "Pd": {"Vzz_1e21_V_per_m2": -2.43, "asymmetry": 0.0, "isotope": "105Pd", "quadrupole_coupling_size_MHz": 38.8, "highest_NQR_line_MHz": 11.6}, "Zn": {"Vzz_1e21_V_per_m2": -1.14, "asymmetry": 0.0, "Vzz_axis": "along c", "isotope": "67Zn", "quadrupole_coupling_size_MHz": 3.35, "highest_NQR_line_MHz": 1.0}, "Ge": {"Vzz_1e21_V_per_m2": 5.85, "asymmetry": 0.31, "isotope": "73Ge", "quadrupole_coupling_size_MHz": 27.7, "highest_NQR_line_MHz": 4.59}}}, "ground_state": {"method": "r²SCAN", "program": "our DFT code", "energy_above_hull_meV_per_atom": 0, "magnetic_order": "none"}, "notes_on_the_results": {"notes": ["At Y, Pd and Ge, a coarser mesh of k-points may change the gradient by up to a quarter, or by 0.04 × 10²¹ V/m² where it is small."]}, "run_times": {"this_property": ["Our DFT code, r²SCAN single point with electric field gradients, 2 runs (5 atoms): 24 s (2,048 k-points) and 40 s (4,608 k-points) on 4 vCPUs (AMD EPYC)."]}}